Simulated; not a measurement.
{"formula": "La3Rh3Ga2", "space_group": "Cmcm", "property": "Bader charges", "method": {"name": "r²SCAN, with Bader's analysis of the density", "program": "our DFT code", "known_error": "In our tests on over 100 crystals, our DFT code's and VASP's mean charges of an element differed by 0.01 e in the median, and by about 0.3 e at most, in perchlorates, where our DFT code's match a calculation with all the electrons."}, "notes": ["Sites are numbered by element in the order of the structure's list, and are given only where an element's atoms differ by 0.05 e or more.", "A Bader charge is not an oxidation state: in a salt it's usually smaller, and in an alloy it also counts how the atoms share the space.", "Our own script averages the atoms' charges, and gives any maximum of the density on a bond between two like atoms of a non-metal or metalloid to those atoms.", "Electrons between the atoms, as in an electride, count as an atom's unless the density has a maximum there."], "structure": {"cell": {"a": 4.077, "b": 12.298, "c": 14.167}, "sites": [["La", "4c", 0, 0.1541, 0.25], ["La", "8f", 0, 0.4208, 0.1106], ["Rh", "4c", 0, 0.8173, 0.25], ["Rh", "8f", 0, 0.1068, 0.0421], ["Ga", "8f", 0, 0.2773, 0.5785]], "relaxed_in": "r²SCAN", "starting_structure": "a calculated one from the Alexandria database"}, "values": {"mean_charges_e": {"La": 1.29, "Rh": -1.31, "Ga": 0.02}, "charges_of_unlike_sites_e": {"La1": 1.22, "La2": 1.33, "Rh1": -1.48, "Rh2": -1.22}, "mean_basin_volumes_Å3": {"La": 23.5, "Rh": 24.4, "Ga": 16.8}}, "ground_state": {"method": "r²SCAN", "program": "our DFT code", "energy_above_hull_meV_per_atom": 44, "magnetic_order": "none"}, "run_times": {"this_property": ["Our DFT code, r²SCAN single point with Bader charges (16 atoms, 288 k-points): 28 s on 16 vCPUs (AMD EPYC)."]}}